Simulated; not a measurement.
{"formula": "KYSiS4", "space_group": "P2_1", "property": "spontaneous polarisation and its reversal", "method": {"name": "r²SCAN, by the Berry phase along a path from a relaxed non-polar structure, at 0 K", "program": "The DFT code, with our own scripts for that structure, the path, the branch and the barrier", "known_error": "In our tests on 22 ferroelectric phases, the polarisation at 0 K was typically 28% from the one measured at finite temperature and usually too high, by half or more in all five with barriers under 5 meV per atom. At worst it was 6.6 times the measured one in SrBi₂Ta₂O₉ and 3.5 times in Sn₂P₂S₆, or 1.9 and 2.3 times other published values, which we took up only after seeing those misses. No measurement tests the barrier or the field."}, "notes": ["The polarisation is the change from the reference, a non-polar structure halfway to the reversed crystal, on the one branch that the Berry phase follows over 6 points of a path from there to the crystal, which are interpolated and not relaxed. It is the charge that this route carries, and one that moves other atoms, or turns whole molecules, can give another size or the opposite sign.", "The reference was relaxed with its symmetry held, and is given with its own axes, origin and order of sites.", "The shifts of the crystal's sites run from the reference to the crystal, and are measured from the mean of the S atoms.", "The reference is the top of the path. Another route could be easier.", "The ideal field comes from the path's steepest slope of the energy against the polarisation, with the whole crystal turning over at once. Real crystals switch at far lower fields, by moving the walls between domains, if they don't break down first.", "Of six far references that were found, DFT was given only the nearest two.", "References were sought only in the crystal's primitive cell. An antipolar order that needs a larger cell wasn't tried, and could lie far lower, even below the crystal.", "The remaining notes are on the crystal's structure and ground state.", "The gap in r²SCAN is typically 20 to 30% too narrow, by our tests."], "caution": "Some of these results are doubtful; see the notes after them.", "structure": {"cell": {"a": 6.408, "b": 6.622, "c": 8.594, "beta": 107.49}, "sites": [["K", "2a", 0.232, 0, 0.4353], ["Y", "2a", 0.2702, 0.0217, 0.9499], ["Si", "2a", 0.2785, 0.4846, 0.1751], ["S", "2a", 0.0791, 0.4311, 0.9324], ["S", "2a", 0.0816, 0.4856, 0.3308], ["S", "2a", 0.4759, 0.7489, 0.2018], ["S", "2a", 0.4814, 0.7526, 0.7783]], "relaxed_in": "r²SCAN", "starting_structure": "a calculated one from the Materials Project"}, "values": {"spontaneous_polarisation_μC_per_cm2": 10.1, "switching_barrier_upper_bound_meV_per_atom": 8.8, "polar_well_depth_upper_bound_meV_per_atom": 8.8, "ideal_switching_field_upper_bound_MV_per_cm": 8.7, "its_components_along_the_axes_μC_per_cm2": {"b": 10.1}, "quanta_between_branches_μC_per_cm2": {"b": 30.5}, "shifts_along_the_polarisation_Å": {"K": 0.14, "Y": 0.28, "Si": 0.03, "S1": -0.32, "S2": 0.04, "S3": 0.13, "S4": 0.15}, "reference_band_gap_eV": 2.9, "reference_energy_above_the_crystal_meV_per_atom": 8.8, "reference_structure": {"space_group": "P2_1/m", "cell": {"a": 6.395, "b": 6.593, "c": 8.598, "beta": 107.45}, "sites": [["K", "2e", 0.2348, 0.25, 0.437], ["Y", "2e", 0.2723, 0.25, 0.9488], ["Si", "2e", 0.7247, 0.25, 0.8264], ["S", "2e", 0.9198, 0.25, 0.6691], ["S", "2e", 0.922, 0.25, 0.0722], ["S", "4f", 0.4969, 0.5007, 0.2122]]}}, "ground_state": {"method": "r²SCAN", "program": "dft", "energy_above_hull_meV_per_atom": 0, "magnetic_order": "none"}, "notes_on_the_results": {"notes": ["The path has a gap at every point that was calculated.", "The search went on to far references, which take a large shear, or a shift of over 1.2 Å for some atom or 0.56 Å as a root mean square. Their paths' values are printed only for comparison, since a real crystal may well not switch by so long a route.", "A far one, in space group P2_12_12, lies 62.3 meV per atom above the crystal. Its unrelaxed path's barrier is 471 meV per atom, and it carries 50.9 μC/cm²."]}, "run_times": {"this_property": ["r²SCAN relaxation (14 atoms, 30 k-points, 6 steps): 8 s on 16 vCPUs (AMD EPYC).", "r²SCAN relaxation, 4 runs (14 atoms): from 16 s (24 k-points, 2 steps) to 81 s (36 k-points, 20 steps) on 4 vCPUs (AMD EPYC), summing to 2.8 min.", "r²SCAN single point (14 atoms, 120 k-points): 8 s on 16 vCPUs (AMD EPYC).", "r²SCAN single point, 2 runs (14 atoms, 96 k-points): 26 s each on 4 vCPUs (AMD EPYC).", "r²SCAN single point with band energies, 2 runs (14 atoms): 9 s (30 k-points, bands at 76 k-points) and 9 s (24 k-points, bands at 52 k-points) on 16 vCPUs (AMD EPYC).", "r²SCAN single point with band energies, 3 runs (14 atoms): from 10 s (30 k-points, bands at 10 k-points) to 13 s (30 k-points, bands at 23 k-points) on 4 vCPUs (AMD EPYC), summing to 34 s.", "r²SCAN single point with Berry-phase polarisation, 15 runs (14 atoms, 48 k-points): 13 to 19 s each on 4 vCPUs (AMD EPYC), summing to 4.0 min.", "The learned potential PET-OMat, screening of polarisation-switching paths (14 atoms, 6 paths): 28 s on 4 vCPUs (Intel Xeon).", "Together these used 44 vCPU-minutes."]}}